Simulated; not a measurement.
{"formula": "CuGaSe2", "space_group": "I-42d", "property": "point defect", "of": {"defect": "Mg on Ga's site"}, "method": {"name": "HSE06 supercell at one k-point, with the atoms relaxed from where r²SCAN left them after a search in PBEsol, and corrected for its size, with r²SCAN's changes of energy in a larger supercell of 128 atoms", "program": "VASP 6.6.1, with our DFT code for the band gap and the permittivities, and pydefect 0.10.1 for the correction", "known_error": "Only two deep acceptors' levels were checked, which were 0.06 and 0.13 eV deeper than measured; those tests had no larger supercell and no relaxation in the hybrid."}, "notes": ["Charges from +1 to −1 were calculated, in a supercell of 48 atoms whose images lie 10.5 Å apart. There, at one mean-value k-point, away from Γ, VASP relaxed seven defect structures with PBEsol, and then, with r²SCAN, the best at each charge that the defect held. A relaxation stops, often at its first step in the second functional, once it is predicted to gain under 4 meV more in the first or 8 meV in the second, and that gain is counted. One that runs out of steps may have up to 50 meV left. The size correction (after Kumagai and Oba) uses a static permittivity of 11.7 to 12.5 by axis.", "Only the nearest neighbours are listed, so longer bonds may be left out.", "The remaining notes are on the crystal's structure and ground state.", "r²SCAN puts Cu's and Ag's filled d levels too high, so such a compound's gap is typically 0.6 to 1.1 eV too narrow, and can close."], "caution": "Some of these results are doubtful; see the notes after them.", "values": {"host_band_gap_eV": 1.42, "stable_charges": [0, -1], "transition_levels": [{"charges": "0/-1", "above_valence_band_eV": null, "below_conduction_band_eV": null}]}, "structure": {"cell": {"a": 5.608, "c": 11.099}, "sites": [["Cu", "4a", 0, 0, 0], ["Ga", "4b", 0, 0, 0.5], ["Se", "8d", 0.2464, 0.25, 0.125]], "relaxed_in": "r²SCAN", "starting_structure": "a measured one from the Crystallography Open Database"}, "ground_state": {"method": "r²SCAN", "program": "our DFT code", "energy_above_hull_meV_per_atom": 0, "magnetic_order": "none"}, "notes_on_the_results": {"notes": ["VASP then relaxed the perfect cell and two of the defect's structures in HSE06, on the same lattice. The perfect cell's atoms moved by up to 0.03 Å, which gained 0.07 eV, and the defect's structures were given the same moves beforehand. The valence-band top is the perfect cell's highest level, moved by r²SCAN's step from its k-point to the true top. The gap of 1.42 eV is HSE06's by our DFT code on r²SCAN's structure, plus the 0.07 eV by which relaxing widened it at the cell's k-point.", "A carrier is widely spread in the hybrid. In so small a cell its exchange with itself and the size correction then make its level too deep, so that isn't settled. In our tests such acceptors came out 0.15 to 0.35 eV deeper than measured.", "With r²SCAN, VASP also relaxed the states that are stable or nearly so in a larger supercell, of 128 atoms whose images lie 15.8 Å apart, and corrected them likewise. That changed their energies by 0.00 eV at −1. HSE06 wasn't run in that cell, and its energies at those charges are given the same changes.", "As the Fermi level rises through the gap, the defect's charge goes from 0 to −1. (0/−1) isn't settled, and came out 0.15 eV above the valence-band top and 1.27 eV below the conduction-band bottom. No positive state was found to be stable in the gap.", "Counting from the valence-band top, the study from r²SCAN's energies, in HSE06's gap of 1.35 eV on r²SCAN's structure, has (0/−1) shallow, about 0.048 eV from the valence-band top by a hydrogen-like model.", "At a charge of −1, it has 4 Se at 2.52 Å, where Ga had 4 Se at 2.42 Å. At a charge of 0, with one unpaired electron, it has 4 Se at 2.53 Å, where Ga had 4 Se at 2.42 Å.", "The defect's own relaxation in HSE06 gained 0.01 eV at 0 and 0.01 eV at −1. At a charge of 0 a carrier has a wide orbital, which in so small a cell gains up to 0.12 eV too much by exchange with itself, so it may be bound that much less.", "The following capture's numbers are only for information, and aren't settled, since its level isn't. At a charge of 0 the defect can capture an electron from the conduction-band bottom, which frees 1.27 eV. The atoms then move, by 0.7 amu^½ Å in mass-weighted distance, and give 0.05 eV to phonons, so the emission peaks at 1.22 eV. Of that relaxation, 0.03 eV is the correction for the cell's size, mostly for the ions' polarisation beyond it. The motion and its forces are only those within the cell. They relax too little within the cell for the phonons' energy to be told from noise, but by a classical estimate the band is 0.12 eV wide at half its height at 300 K. As it came, that energy is 22 meV, for a Huang–Rhys factor of 2.1, which is only for information. The two states' parabolas cross 7.9 eV up, which is the classical barrier to capture without light. Any error in HSE06's gap passes into these energies."]}, "run_times": {"this_property": ["Our DFT code, r²SCAN single point (8 atoms, 75 k-points): 12 s on 4 vCPUs (Intel Xeon).", "Our DFT code, HSE06 single point with band energies (8 atoms, 5×5×5 k-mesh, bands at 1 k-point): 2.5 min on 16 vCPUs (Intel Xeon).", "Our DFT code, r²SCAN single point with band energies (8 atoms, 5×5×5 k-mesh, bands at 4 k-points): 17 s on 4 vCPUs (Intel Xeon).", "Our DFT code, r²SCAN DFPT Γ-point phonons, permittivity and Born charges with their ground state (8 atoms, 245 k-points, 245-point k-mesh for the density and further k-points of its own for the field's response): 2.4 min on 16 vCPUs (Intel Xeon).", "pydefect, finite-size charge corrections, 10 runs: 2 to 3 s each on 4 vCPUs, summing to 25 s.", "Its runs, timed or not, include those on the perfect crystal, and the semilocal search for the defect's structures."]}}